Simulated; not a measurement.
{"formula": "AgTa2O6", "space_group": "C2/m", "property": "magnetic ground state among collinear orders", "method": {"name": "r²SCAN", "program": "dft", "known_error": "On insulators without a U in our tests, it told rightly whether a magnet has a net moment or is an antiferromagnet in 124 of 135, missed measured ordered moments by 0.4 μB on average, and gave an order to 9 of 22 that really have none. Its competing phases and elements may have used any of our builds. Put on one zero, their energies agreed within 0.13 meV per atom in nine of ten, but about one magnetic run in fifty ended in another state."}, "notes": ["The moments are spins alone, and a site's is that within a sphere whose radius is about 0.4 of its atom's shortest bond.", "A label such as O1 counts that element's sites, in the structure's order.", "The values with spin–orbit coupling rest on a further run, with no atom moved and the spins started along c. All the others leave it out."], "caution": "Some of these results are doubtful; see the notes after them.", "structure": {"cell": {"a": 9.96, "b": 3.825, "c": 6.726, "beta": 114.22}, "sites": [["Ag", "2a", 0, 0, 0], ["Ta", "4i", 0.1821, 0, 0.638], ["O", "4i", 0.0122, 0, 0.695], ["O", "4i", 0.3013, 0, 0.4319], ["O", "4i", 0.3347, 0, 0.9009]], "relaxed_in": "r²SCAN", "starting_structure": "a calculated one from the Open Quantum Materials Database"}, "values": {"magnetic_order": "antiferromagnetic", "kind_of_order_is_decided_in_this_method": true, "net_moment_μB_per_formula_unit": 0.0, "site_moments_μB": {"Ag": [0.43, -0.43], "O1": [0.09, -0.09], "O3": [0.05, -0.05]}, "with_spin_orbit": {"sizes_of_spin_moments_μB": {"Ag": 0.43}}, "without_it_on_the_same_k_points": {"sizes_of_spin_moments_μB": {"Ag": 0.43}}, "list_of_orders": [{"order": "the ground state's order (spins opposed in none of the Ag–Ag pairs at 3.82 Å, all at 5.33 Å and all at 6.75 Å)", "energy_meV_per_magnetic_atom": -47}, {"order": "spins opposed in none of the Ag–Ag pairs at 3.82 Å, none at 5.33 Å and all at 6.75 Å", "energy_meV_per_magnetic_atom": -41}, {"order": "spins opposed in all of the Ag–Ag pairs at 3.82 Å, half at 5.33 Å and all at 6.75 Å", "energy_meV_per_magnetic_atom": -41}, {"order": "spins opposed in none of the Ag–Ag pairs at 3.82 Å, all at 5.33 Å and none at 6.75 Å", "energy_meV_per_magnetic_atom": -10.9}, {"order": "parallel spins", "energy_meV_per_magnetic_atom": 0}]}, "ground_state": {"method": "r²SCAN", "program": "dft", "energy_above_hull_meV_per_atom": 77}, "notes_on_the_results": {"notes": ["By their coarse meshes of k-points, the list's energies can be several meV off.", "Spins are parallel out to 3.83 Å, and opposed in all of the Ag–Ag pairs at 5.33 Å and in all at 6.73 Å.", "This is the lowest state found from ten collinear starts. The list's distances and energies, per Ag, are from rougher runs with fewer k-points, on the structure relaxed from parallel spins. With the two compared states relaxed and with the full k-points, this state lies 49 meV per Ag below parallel spins. The list leaves out further states, from −3.3 up. In the list, the state at 0 is a metal.", "Without a U, the gap in r²SCAN of a compound with moments on an open d shell can be several times too narrow."]}}